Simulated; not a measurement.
{"material": "amorphous SiO₂/largely crystalline HfO₂ with an oxide layer of 50% Ga and 50% Y", "family": "dipole layers between amorphous silica and largely crystalline hafnia", "design": {"dopant": "Ga", "codopant": "Y", "share": 50}, "added_cations_1e14_per_cm2": {"Ga": 3.63, "Y": 3.63}, "method": "Learned potentials made this structure. NEP89 quenched the two films, and PET-MAD relaxed them, and then, with every mass set to 25 u, melted the middle of the stack at 5000 K, held it at 3200 K for 4.5 ps, cooled it to 1400 K in 9 ps and then to 100 K, and relaxed it. r²SCAN at 500 eV (PAW, Γ point, dipole correction) then relaxed it for up to 12 steps, towards 0.12 eV/Å. Atoms tagged 0 stayed where the potentials put them, and those tagged 2 moved as one body. The undoped stacks' and crystalline oxides' values were calculated beforehand in the DFT code, with the same PAW files. A threshold shift is the vacuum step of a blank, which is the same stack with a layer of HfO₂, less this stack's.", "check_against_measurements": "This method missed its check: for six elements, differences between mean shifts were 0.32 V off, where 0.25 was allowed and predicting no change gives 0.44. That supports a large change's direction, and not its size. The other quantities are unchecked. No measured shift was compared for Ga. Measured with Y alone, in other stacks: −0.14 V for 0.1 nm of its oxide, and −0.22 V for 0.7 nm (Zheng et al., IEEE Transactions on Electron Devices, 2022).", "limits": "There is no silicon channel, gate metal or fixed charge, and the layer was put at the interface by hand. The potentials have no explicit long-range electrostatics. PET-MAD's energies favour large dipoles more than r²SCAN's do, so it probably exaggerates differences between layers. The slab's free faces can set its gap. The melt's height is fixed by an assumed volume for each oxide, which the added thickness mostly repeats.", "note": "This is one small glass. Its step scatters from glass to glass by 0.6 to 1.2 V, depending on the layer, so only the mean of many is a prediction. A state's shares are as the DFT code divides it among the atoms, and another division would give other shares.", "zero_of_the_shifts": "The blank only adds HfO₂ to HfO₂, which should shift nothing, yet its vacuum step lies 0.26 ± 0.05 V from that of the stack with no layer, for an unknown cause. So the zero of these shifts is unsure by about that much, and those from the blank were mostly more negative than the measured ones. This layer's mean shift is negative from the blank and positive from the stack with no layer, so the calculation doesn't show which way it moves a threshold.", "threshold_shift_of_all_cells_V": {"mean": -0.249, "standard_error": 0.071, "cells": 126, "mean_from_the_stack_with_no_layer": 0.009}, "r2SCAN": {"vacuum_step_hafnia_less_silica_eV": -0.981, "slab_gap_eV": 4.102, "highest_filled_state_shares": {"Si": 0.0, "O": 0.95, "Hf": 0.05, "Ga": 0.0, "Y": 0.0}, "lowest_empty_state_shares": {"Si": 0.01, "O": 0.54, "Hf": 0.28, "Ga": 0.14, "Y": 0.03}, "threshold_shift_V": -1.111, "largest_force_left_eV_per_angstrom": 0.078, "dopants": {"Ga": {"effective_coordination_number": 4.16, "oxygen_bond_angstrom": 1.908, "share_of_its_oxygens_on_Si": 0.41, "share_of_its_oxygens_on_Hf": 0.71}, "Y": {"effective_coordination_number": 5.16, "oxygen_bond_angstrom": 2.256, "share_of_its_oxygens_on_Si": 0.47, "share_of_its_oxygens_on_Hf": 0.68}}, "Si_O_Si_bridges": 41, "oxygens_on_one_Si": 14, "O_O_bonds": 0}, "structure_from_the_learned_potentials": {"cell_angstrom": [10.5, 10.5, 29.0], "elements": "Si O Si Si Si O O O O Si O O Si O O O O O Si O O Si O O Si Si O Si O Si O O O O Si O O Si O Si O O O Si Si O Si Si Si O Si O O O Si O O O O O O O O Si O O O O O Si O O O Hf Hf Hf Hf Hf Hf O Hf O Hf O O O O O Hf Hf O O O O Hf O O O Hf O O O O O Hf O O O O Hf Hf Hf Hf O O O O O O O O Hf O Hf O O O Hf O O O O Hf O O O O Hf O Hf O O Hf O O O O O Ga O O O Y Ga Ga Y Y O O O Y Ga O O", "tags": "11110110001110111110001100100110001001000111100100111100011001000011011112122121111121212221122221111212121121221211221111211221112211222222122211111111111111111111", "positions_angstrom": [[8.347, 10.083, 11.002], [1.972, 0.953, 12.097], [7.22, 6.618, 14.143], [2.72, 7.977, 9.296], [8.864, 7.868, 6.423], [0.107, 2.681, 12.378], [8.967, 4.496, 13.119], [5.533, 2.681, 6.76], [7.373, 4.471, 6.12], [2.384, 2.802, 8.976], [4.638, 9.219, 13.127], [9.011, 3.741, 10.519], [5.335, 6.317, 11.54], [10.433, 10.126, 8.651], [3.301, 9.452, 9.182], [8.586, 0.803, 9.922], [8.113, 8.665, 10.276], [3.378, 1.7, 9.684], [8.593, 7.382, 9.442], [9.747, 3.645, 5.472], [7.304, 3.575, 8.565], [9.928, 2.061, 5.852], [6.436, 6.169, 12.741], [10.109, 7.11, 9.986], [4.35, 5.27, 8.88], [6.373, 3.944, 7.271], [2.064, 7.957, 10.782], [0.784, 9.171, 7.639], [3.167, 4.187, 8.761], [2.466, 5.18, 12.444], [2.623, 3.578, 12.285], [6.188, 0.344, 5.742], [8.029, 0.079, 7.587], [1.421, 7.861, 8.325], [9.114, 3.253, 12.103], [2.064, 2.247, 7.513], [4.922, 0.519, 8.094], [6.991, 1.97, 16.043], [10.311, 8.581, 6.502], [8.949, 4.845, 6.253], [3.718, 6.763, 8.96], [1.318, 5.587, 11.357], [9.492, 10.209, 12.117], [8.494, 4.497, 9.184], [4.136, 0.301, 9.46], [1.906, 10.106, 6.956], [2.13, 1.106, 6.379], [1.548, 2.441, 11.696], [5.07, 1.144, 6.594], [5.334, 5.141, 7.612], [5.498, 9.374, 11.811], [6.243, 7.63, 14.966], [5.049, 10.489, 10.732], [7.892, 5.942, 9.678], [7.746, 10.481, 5.981], [3.649, 1.097, 5.796], [9.071, 6.394, 5.748], [5.231, 5.255, 10.297], [8.462, 2.752, 15.983], [9.815, 1.931, 7.481], [0.899, 1.515, 5.381], [8.085, 2.109, 12.63], [9.45, 4.824, 7.81], [9.256, 0.728, 8.42], [8.181, 7.773, 7.908], [7.981, 8.925, 5.542], [3.868, 6.071, 12.298], [7.054, 10.015, 12.101], [8.751, 1.072, 5.264], [0.731, 7.087, 11.144], [8.712, 7.18, 14.045], [1.244, 2.841, 10.106], [1.707, 6.022, 20.05], [6.98, 9.12, 23.307], [3.429, 6.318, 19.124], [8.73, 6.536, 22.208], [5.227, 1.284, 22.205], [5.869, 5.035, 16.549], [5.228, 6.534, 22.209], [6.971, 3.786, 18.04], [6.869, 5.141, 19.646], [8.614, 9.112, 19.735], [9.9, 9.879, 16.499], [1.869, 8.309, 14.624], [1.727, 10.415, 23.676], [6.902, 1.316, 17.587], [10.483, 5.128, 21.728], [7.03, 0.653, 15.054], [10.479, 9.123, 23.307], [1.728, 6.534, 22.212], [10.475, 10.377, 21.723], [1.594, 0.502, 19.81], [4.367, 5.559, 15.405], [3.476, 10.372, 21.721], [10.479, 3.871, 23.309], [6.98, 2.398, 21.917], [1.726, 2.721, 23.733], [5.231, 6.444, 20.064], [8.848, 7.507, 18.337], [2.05, 2.745, 16.45], [8.664, 6.399, 20.097], [8.73, 7.972, 23.734], [0.269, 3.17, 18.666], [5.228, 10.413, 23.678], [3.802, 10.235, 19.559], [10.48, 7.653, 21.917], [10.034, 5.97, 17.998], [5.529, 3.67, 20.12], [8.726, 10.414, 23.682], [5.235, 2.629, 18.584], [8.73, 1.285, 22.207], [3.479, 9.121, 23.306], [2.073, 8.42, 16.958], [1.728, 7.974, 23.736], [5.692, 9.486, 18.794], [10.492, 5.101, 15.402], [6.98, 10.371, 21.722], [3.478, 7.647, 21.92], [3.117, 8.416, 18.889], [2.399, 6.437, 17.326], [5.481, 7.878, 11.068], [8.71, 2.475, 18.499], [10.478, 2.405, 21.914], [1.493, 1.59, 17.851], [7.347, 5.257, 15.11], [6.98, 7.647, 21.918], [8.726, 5.163, 23.679], [0.164, 6.89, 14.456], [8.447, 1.178, 20.004], [8.178, 8.976, 17.004], [5.229, 2.721, 23.732], [3.475, 5.12, 21.726], [10.402, 4.973, 19.599], [5.721, 2.982, 15.998], [6.976, 5.121, 21.724], [3.478, 2.398, 21.918], [5.226, 5.162, 23.681], [3.477, 3.869, 23.309], [8.73, 2.722, 23.735], [1.726, 1.286, 22.204], [5.347, 1.063, 20.092], [5.229, 7.972, 23.732], [6.979, 3.869, 23.307], [1.728, 5.164, 23.688], [3.977, 8.692, 16.282], [0.217, 8.756, 18.42], [6.982, 6.387, 17.857], [9.937, 0.902, 17.844], [7.101, 10.238, 19.809], [1.986, 5.703, 13.904], [9.796, 0.037, 14.611], [4.314, 4.609, 17.984], [2.336, 4.724, 15.969], [8.954, 4.241, 14.935], [10.355, 10.002, 19.773], [6.075, 9.299, 16.548], [3.968, 7.539, 14.362], [1.468, 10.372, 16.697], [0.034, 7.957, 16.151], [3.564, 1.302, 18.293], [0.952, 9.894, 13.119], [8.301, 0.561, 13.566], [0.297, 7.748, 12.539], [8.652, 3.91, 19.877]]}, "structure_after_r2SCAN": {"cell_angstrom": [10.5, 10.5, 29.0], "elements": "Si O Si Si Si O O O O Si O O Si O O O O O Si O O Si O O Si Si O Si O Si O O O O Si O O Si O Si O O O Si Si O Si Si Si O Si O O O Si O O O O O O O O Si O O O O O Si O O O Hf Hf Hf Hf Hf Hf O Hf O Hf O O O O O Hf Hf O O O O Hf O O O Hf O O O O O Hf O O O O Hf Hf Hf Hf O O O O O O O O Hf O Hf O O O Hf O O O O Hf O O O O Hf O Hf O O Hf O O O O O Ga O O O Y Ga Ga Y Y O O O Y Ga O O", "tags": "11110110001110111110001100100110001001000111100100111100011001000011011112122121111121212221122221111212121121221211221111211221112211222222122211111111111111111111", "positions_angstrom": [[8.287, 10.1, 10.954], [1.863, 0.984, 12.099], [6.974, 6.703, 14.121], [2.715, 7.975, 9.3], [8.864, 7.868, 6.423], [0.007, 2.724, 12.374], [8.789, 4.506, 13.103], [5.533, 2.681, 6.76], [7.373, 4.471, 6.12], [2.384, 2.802, 8.976], [4.532, 9.323, 13.111], [9.011, 3.785, 10.5], [5.2, 6.33, 11.528], [10.433, 10.126, 8.651], [3.294, 9.453, 9.2], [8.526, 0.827, 9.882], [7.99, 8.684, 10.248], [3.366, 1.7, 9.688], [8.524, 7.406, 9.44], [9.747, 3.645, 5.472], [7.304, 3.575, 8.565], [9.928, 2.061, 5.852], [6.252, 6.142, 12.74], [10.058, 7.197, 9.904], [4.35, 5.27, 8.88], [6.373, 3.944, 7.271], [2.031, 7.95, 10.771], [0.784, 9.171, 7.639], [3.167, 4.187, 8.761], [2.298, 5.211, 12.372], [2.504, 3.616, 12.26], [6.188, 0.344, 5.742], [8.029, 0.079, 7.587], [1.421, 7.861, 8.325], [9.013, 3.286, 12.073], [2.064, 2.247, 7.513], [4.922, 0.519, 8.094], [6.558, 2.079, 15.813], [10.311, 8.581, 6.502], [8.949, 4.845, 6.253], [3.718, 6.763, 8.96], [1.178, 5.61, 11.258], [9.462, 10.247, 12.0], [8.482, 4.521, 9.171], [4.127, 0.308, 9.454], [1.906, 10.106, 6.956], [2.13, 1.106, 6.379], [1.443, 2.464, 11.682], [5.07, 1.144, 6.594], [5.334, 5.141, 7.612], [5.425, 9.406, 11.815], [5.944, 7.683, 14.896], [5.066, 10.519, 10.708], [7.854, 5.953, 9.67], [7.746, 10.481, 5.981], [3.649, 1.097, 5.796], [9.071, 6.394, 5.748], [5.199, 5.256, 10.3], [8.056, 2.829, 15.952], [9.815, 1.931, 7.481], [0.899, 1.515, 5.381], [7.949, 2.136, 12.479], [9.45, 4.824, 7.81], [9.256, 0.728, 8.42], [8.181, 7.773, 7.908], [7.981, 8.925, 5.542], [3.699, 6.097, 12.215], [7.007, 10.015, 12.103], [8.751, 1.072, 5.264], [0.65, 7.139, 11.08], [8.452, 7.266, 13.927], [1.207, 2.835, 10.075], [1.079, 6.076, 19.863], [6.327, 9.146, 23.149], [2.813, 6.389, 18.956], [8.077, 6.562, 22.05], [4.574, 1.31, 22.048], [5.482, 5.08, 16.368], [4.575, 6.559, 22.051], [6.34, 3.786, 17.904], [6.25, 5.156, 19.509], [8.0, 9.152, 19.621], [9.425, 9.848, 16.409], [1.619, 8.361, 14.511], [1.074, 10.44, 23.519], [6.293, 1.37, 17.304], [9.83, 5.153, 21.571], [6.67, 0.768, 14.84], [9.826, 9.148, 23.15], [1.075, 6.56, 22.055], [9.822, 10.402, 21.566], [1.006, 0.543, 19.678], [4.015, 5.663, 15.256], [2.823, 10.397, 21.564], [9.826, 3.896, 23.152], [6.326, 2.423, 21.76], [1.073, 2.746, 23.575], [4.6, 6.457, 19.892], [8.196, 7.551, 18.25], [1.405, 2.749, 16.204], [8.038, 6.416, 19.969], [8.077, 7.997, 23.577], [-0.325, 3.236, 18.49], [4.575, 10.438, 23.52], [3.144, 10.323, 19.42], [9.826, 7.678, 21.76], [9.388, 6.041, 17.838], [4.857, 3.732, 19.971], [8.073, 10.439, 23.524], [4.601, 2.689, 18.446], [8.077, 1.31, 22.049], [2.826, 9.146, 23.148], [1.696, 8.498, 16.72], [1.075, 8.0, 23.578], [5.127, 9.592, 18.606], [10.235, 5.172, 15.327], [6.327, 10.396, 21.564], [2.825, 7.672, 21.762], [2.57, 8.473, 18.731], [1.934, 6.505, 17.122], [5.371, 7.902, 11.092], [8.135, 2.503, 18.334], [9.825, 2.43, 21.757], [0.914, 1.668, 17.679], [7.125, 5.37, 15.12], [6.326, 7.673, 21.761], [8.072, 5.188, 23.521], [-0.103, 6.918, 14.314], [7.767, 1.227, 19.827], [7.675, 8.975, 16.824], [4.576, 2.746, 23.574], [2.822, 5.145, 21.568], [9.78, 5.029, 19.426], [5.383, 3.146, 15.575], [6.323, 5.147, 21.566], [2.824, 2.423, 21.76], [4.573, 5.188, 23.524], [2.824, 3.895, 23.151], [8.077, 2.747, 23.577], [1.073, 1.312, 22.046], [4.666, 1.117, 19.951], [4.576, 7.997, 23.575], [6.326, 3.894, 23.149], [1.075, 5.189, 23.531], [3.61, 8.775, 16.13], [-0.41, 8.776, 18.276], [6.404, 6.408, 17.764], [9.387, 0.89, 17.772], [6.494, 10.263, 19.671], [1.747, 5.754, 13.792], [9.426, 0.105, 14.544], [3.704, 4.537, 17.711], [2.035, 4.708, 15.851], [8.69, 4.305, 14.925], [9.753, 10.042, 19.603], [5.621, 9.512, 16.392], [3.701, 7.605, 14.222], [0.991, 10.414, 16.594], [-0.288, 8.052, 15.933], [2.938, 1.393, 18.134], [0.733, 10.03, 13.168], [8.004, 0.627, 13.472], [0.133, 7.791, 12.441], [8.044, 3.938, 19.695]]}, "run_times": ["melt and quench of 2 cells with the learned potential PET-MAD, 64 runs (164 atoms): 1,965 to 5,488 s each on 4 vCPUs (AMD EPYC, Intel Xeon).", "r²SCAN relaxation, 127 runs (164 atoms): 103 to 983 s each on 16 vCPUs (AMD EPYC, Intel Xeon).", "HSE06 single point, 4 runs (164 atoms): 441 to 606 s each on 16 vCPUs (AMD EPYC)."]}